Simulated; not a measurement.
{"property": "adsorption energy beyond DFT", "adsorbate": "SiMe3Cl", "adsorbate_name": "chlorotrimethylsilane", "adsorbate_formula": "C3H9ClSi", "surface": "TiN(111), with a full layer of O in the places of the next N, and H on one O in three", "series": ["Adsorption of trimethylsilyl compounds, Me3SiX, on TiN(111), with a full layer of O in the places of the next N, and H on one O in three, changing the group X", "Adsorption of the methylchlorosilanes on TiN(111), with a full layer of O in the places of the next N, and H on one O in three, changing the number of Cl", "Adsorption of SiMe3Cl on the metals, nitrides and oxides that meet in selective deposition, changing the surface", "Adsorption of SiMe3Cl on TiN(111), changing how the surface is ended"], "definition": "The energy of the slab with one adsorbate, less those of the relaxed clean slab and the free adsorbate, so that a negative one means binding. It has no zero-point, thermal or spin–orbit term.", "slab": "The slab was cut from the bulk crystal, with 7 atomic layers, of which 4 are Ti. The lowest 3 are held at the bulk's places. A held layer of O covers its back. Its cell has 48 Ti, 36 N, 24 O and 4 H, and one adsorbate on one side, which is 1.08 per nm².", "structures": "A value beyond DFT is from single points on r²SCAN+rVV10's lattice and structures, and not at its own minimum. The structure with the adsorbate is the lowest found in which it stays whole, from poses that learned potentials proposed. No atom of it is within bonding distance of the surface. It accepts 1 hydrogen bond.", "methods": {"RPA": "Exact exchange and the RPA's correlation on PBEsol's orbitals, with PAW, cutoffs of 570 eV for the orbitals and 200 eV for the response, and the DFT code's own corrections for that cutoff and for the mesh. It takes the whole slab, without spin, in a cell 28 Å high, with a shifted 2×2 mesh, and the free adsorbate in a box. The slab has Fermi–Dirac smearing of 0.1 eV.", "the functionals": "Plane-wave PAW DFT, with a dipole correction and Gaussian smearing of 0.2 eV, extrapolated to none. r²SCAN+rVV10 relaxed the slabs at a cutoff of 570 eV with a shifted 2×2 mesh, and their energies are single points with a shifted 3×3 mesh. rev-vdW-DF2 and vdW-DF2 each relaxed the lowest structure and its references again, with no search of its own (so a looser form may be lower in it) and with the slab scaled to its own lattice, at 510 eV (570 for vdW-DF2). The free adsorbate is in a box, at Γ with 0.01 eV of smearing, relaxed from a conformer that the learned potential OrbMol chose. The DFT code's cutoffs are the middle of a smooth edge, and its single points have its search for lower electronic states. The slab's runs have no spin."}, "known_errors": {"beyond DFT": "This sort of face and adsorbate is unchecked against measurements. In tests of convergence alone, a finer mesh or a higher response cutoff moved the RPA by 0.01 eV (1%) on average.", "the functionals": "This sort of face wasn't checked against measurements. On others r²SCAN+rVV10 mostly bound small adsorbates too strongly, with mean errors of 23% for atoms, radicals and CO on bare metals, 31% for other molecules there and 41% on bare conducting compounds. Against the RPA on its own structures, on Cu, Ru, Mo and TiN, r²SCAN+rVV10 bound molecules more strongly by 0.42 eV on average (44%, in 38 cases), and atoms and radicals by 0.45 eV (12%, in 17). rev-vdW-DF2 did so by 21% and 13%. In 70 random cases, two searches that were at least as thorough as this one differed by over 0.05 eV in five (by up to 1.2 eV, or about 50%), and in a sixth only one of them found a minimum with the molecule whole. So a lower structure is missed in a few per cent or more. In 25 cases, 1.3 to 2 times the area moved the energy by 0.02 eV on average (1%), and 0.19 at most. On ten metallic faces two more held layers moved CO's and O's energies by 0.06 eV on average (2%), and by 0.13 at most."}, "notes": ["The full, ordered layer is an idealised ending."], "adsorption_energy_eV": {"RPA": -0.5, "r²SCAN+rVV10": -0.61, "rev-vdW-DF2": -0.56, "vdW-DF2": -0.57}, "agreement": "All the methods agree on the sign.", "structure": {"about": "In Å, from the slab's nearest atom, with z along the outward normal.", "cell_ang": [[10.347, 0.0, 0.0], [-5.174, 8.961, 0.0], [0.0, 0.0, 31.0]], "adsorbate": ["Si 3.21 1.10 2.68", "C 3.09 1.13 4.54", "H 2.19 1.68 4.84", "H 3.03 0.13 4.95", "H 3.95 1.63 4.98", "C 1.79 0.17 1.92", "H 0.89 0.78 1.98", "H 2.02 -0.04 0.87", "H 1.61 -0.78 2.43", "C 3.41 2.80 1.97", "H 3.75 2.73 0.93", "H 2.45 3.32 2.01", "H 4.15 3.38 2.53", "Cl 4.96 0.03 2.24"], "nearest_atoms_of_the_slab": ["H 0.00 0.00 0.00", "H 5.15 0.01 0.00", "H 2.61 4.48 0.00", "O 5.17 3.00 -1.07", "O 2.58 -1.47 -1.07", "O 2.59 1.51 -1.07", "O 0.00 0.02 -0.96", "O 2.59 4.50 -0.96", "Ti 3.49 2.94 -2.11", "O 5.17 0.02 -0.97", "Ti 3.38 0.02 -2.10", "Ti 0.90 -1.54 -2.10", "Ti 0.90 1.59 -2.09", "O 0.00 3.00 -1.07"]}, "run_times": ["the RPA on PBEsol's orbitals, in the DFT code, 2 runs (112 to 126 atoms): 222 to 236 s each on one H200.", "the RPA on PBEsol's orbitals, for the free adsorbate, in the DFT code (14 atoms): 30 s on one H200."]}